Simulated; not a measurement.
{"formula": "Ba2CdThTe5", "space_group": "Cmc2_1", "property": "orbital make-up of the electronic states", "method": {"name": "r²SCAN+rVV10, with Löwdin's projections of the states", "program": "our DFT code", "known_error": "In our tests on 61 crystals, our DFT code and VASP agreed within 0.05 eV on a centre and 1 point on a share nine times in ten, but another choice of orbitals often changes a share by 10 to 60% of itself, and typically moves a centre by 0.1 eV, or by 0.3 for an early metal's d and 0.7 for a metal's p."}, "notes": ["Our DFT code projects the states on free atoms' orbitals, made orthogonal by Löwdin's method, and our own script averages over energy, so counts and shares are approximate.", "A shell's centre is the mean energy of the middle 80% of its filled states, over all its element's atoms, and its marks are the means around their 10% and 90% points. Its count includes its share of the bonds, so a formally empty shell has one too.", "In our tests against measurement (in arXiv:1505.05245 and arXiv:2007.11150), r²SCAN put the d states of Zn and Cd 1.6 to 3.2 eV too high.", "Energies are from the valence-band top, and states are counted down to −12 eV, or −17 for Ba 5p, Cd 4d, Th 6d, Te 5s and Te 5p. A shell may have gaps between its marks, so its centre is a mean and needn't be a level. Weight in a distant band can pull a mark far out, and the centre too.", "The shares of the highest filled and the lowest empty state are means over any states that are degenerate with them. Those within 0.3 eV can differ, since a flatter band nearby can outweigh that state.", "In reality the 5f states of Th are much changed by spin–orbit coupling and by correlation, which are left out, so their figures are only a rough guide.", "The rest of the states lies in shells that aren't named, such as most elements' outer s, or in no orbital, as between the atoms. Most metals' empty p shells aren't projected on, so their neighbours' counts and shares take in part of that weight.", "The empty d shell of Ba is projected on for the shares, and not for the counts.", "The d shells of Ba and Th are wide enough to take in part of the neighbours' states, so their weight in the filled states can be too high.", "The f shell of Th is empty in the free atom, so its count is mixed in from other states, and its weight in the filled states depends much on the projection.", "r²SCAN puts the empty f levels of Th too low, so their share of the lowest empty states can be too high.", "These states are calculated without spin–orbit coupling, which would split Ba 5p, Te 5p, Th 5f and Th 6d.", "The remaining notes are on the crystal's structure and ground state.", "Without spin–orbit coupling, a narrow gap in r²SCAN+rVV10 of a compound of Sb, Te, Hg or Tl can be too wide as well as too narrow.", "With spin–orbit coupling a gap in r²SCAN+rVV10 is usually too narrow, so it needn't be nearer the real one than the gap without."], "caution": "The crystal's structure or ground state is in some doubt; see the notes after the results.", "structure": {"cell": {"a": 4.649, "b": 20.083, "c": 14.196}, "sites": [["Ba", "4a", 0, 0.1117, 0], ["Ba", "4a", 0, 0.1233, 0.3683], ["Cd", "4a", 0, 0.4474, 0.2426], ["Th", "4a", 0, 0.205, 0.6703], ["Te", "4a", 0, 0.0508, 0.6299], ["Te", "4a", 0, 0.29, 0.0219], ["Te", "4a", 0, 0.3057, 0.3225], ["Te", "4a", 0, 0.3579, 0.6813], ["Te", "4a", 0, 0.4972, 0.919]], "relaxed_in": "r²SCAN+rVV10", "starting_structure": "a calculated one from the Alexandria database"}, "values": {"filled_shells": {"Ba 5p": {"electrons_per_atom": 6.0, "centre_eV": -12.91, "lower_mark_eV": -13.1, "upper_mark_eV": -12.5}, "Cd 4d": {"electrons_per_atom": 10.0, "centre_eV": -8.19, "lower_mark_eV": -8.6, "upper_mark_eV": -8.0}, "Th 6d": {"electrons_per_atom": 2.4, "centre_eV": null, "lower_mark_eV": null, "upper_mark_eV": -1.1}, "Th 5f": {"electrons_per_atom": 0.6, "centre_eV": -1.06, "lower_mark_eV": -3.4, "upper_mark_eV": -0.3}, "Te 5s": {"electrons_per_atom": 1.8, "centre_eV": -10.13, "lower_mark_eV": -10.8, "upper_mark_eV": -8.5}, "Te 5p": {"electrons_per_atom": 4.9, "centre_eV": -1.61, "lower_mark_eV": -3.1, "upper_mark_eV": -0.5}}, "shares_within_0.3_eV_of_the_valence_band_top_percent": {"Te 5p": 84, "Th 5f": 5, "Ba 5d": 4, "Th 6d": 2, "Cd 4d": 1, "the rest": 3}, "shares_within_0.3_eV_of_the_conduction_band_bottom_percent": {"Th 6d": 59, "Ba 5d": 17, "Te 5p": 9, "Th 5f": 4, "Te 5s": 1, "the rest": 9}, "shares_of_the_highest_filled_state_percent": {"Te 5p": 86, "Ba 5d": 5, "Th 5f": 4, "Cd 4d": 2, "the rest": 2}, "shares_of_the_lowest_empty_state_percent": {"Th 6d": 58, "Ba 5d": 23, "Te 5p": 7, "Te 5s": 2, "Th 5f": 1, "the rest": 9}}, "ground_state": {"method": "r²SCAN+rVV10", "program": "our DFT code", "energy_above_hull_meV_per_atom": 0, "magnetic_order": "none"}, "notes_on_the_results": {"notes": ["Part of Th 6d lies far down, among the s bands, which pull its lower mark down to −9.4 eV, and can pull its centre too, which comes out at −2.83 eV, so neither is given as a value.", "The highest energy at which Ba 5p holds most of the states is −12.75 eV, and the next band begins 1.70 eV above that.", "The remaining notes are on the crystal's structure and ground state.", "The ground state's band edges weren't searched for again with spin–orbit coupling, so its gap with that may be too wide."]}, "run_times": {"this_property": ["Our DFT code, r²SCAN+rVV10 single point with density of states, 2 runs (18 atoms, 108 k-points, 576-point k-mesh for the density of states): 2.2 to 6.9 min each on 16 vCPUs.", "Of these, the runs added for the analysis of the shells (methods run: r²SCAN+rVV10) used 1.8 vCPU-hours.", "Of these, the runs added for the analysis of the band edges (methods run: r²SCAN+rVV10) used 35 vCPU-minutes.", "A calculation may also rest on runs that weren't added for it."]}}